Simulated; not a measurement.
{"formula": "RbCuBr2F", "space_group": "P2_1/m", "property": "refractive index and optical absorption", "method": {"name": "r²SCAN+rVV10 by independent particles, moved to HSE06's gap, without excitons, local fields, phonons or spin–orbit coupling", "program": "dft", "known_error": "We have no test on magnets, and in our tests on 54 other crystals with direct gaps over 1.2 eV, it missed the refractive index measured below the gap by 3% on average."}, "notes": ["The onsets share the error of HSE06's gap. In our tests on 44 magnetic insulators of 3d metals, HSE06 missed the measured gap, mostly an edge of absorption, by 0.7 eV on average, and was usually too wide.", "The remaining notes are on the crystal's structure and ground state.", "Without a U, the gap in r²SCAN+rVV10 of a compound with moments on an open d shell can be several times too narrow.", "r²SCAN+rVV10 can choose the wrong magnetic order, or give one to a crystal that really has none."], "caution": "Some of these results are doubtful; see the notes after them.", "values": {"refractive_index_at_long_wavelengths": 1.92, "electronic_permittivity": 3.72, "refractive_index_at_589_nm": 2.18, "refractive_index_at_589_nm_by_polarisation": {"perpendicular to the bc plane": 1.87, "along c": 2.01, "along b": 2.66}, "birefringence_at_long_wavelengths": 0.306, "birefringence_at_589_nm": 0.786, "abbe_number": null, "onset_of_direct_absorption_at_1_per_μm_eV": 2.28, "onset_above_band_gap_eV": 0.01, "onset_of_direct_absorption_at_10_per_μm_eV": 2.59, "direct_absorption_at_589_nm_per_μm": 0, "efficiency_of_an_ideal_solar_cell_0.5_μm_thick_by_direct_absorption_percent": 16.6}, "structure": {"cell": {"a": 7.25, "b": 4.322, "c": 8.167, "beta": 106.84}, "sites": [["Rb", "2e", 0.1056, 0.25, 0.3159], ["Cu", "2e", 0.3804, 0.25, 0.7826], ["Br", "2e", 0.6013, 0.25, 0.3714], ["Br", "2e", 0.7025, 0.25, 0.9506], ["F", "2e", 0.1172, 0.25, 0.6868]], "relaxed_in": "r²SCAN+rVV10", "starting_structure": "a calculated one from the Alexandria database"}, "ground_state": {"method": "r²SCAN+rVV10", "program": "dft", "energy_above_hull_meV_per_atom": 52, "magnetic_order": "antiferromagnetic"}, "notes_on_the_results": {"notes": ["Every transition is moved up by 1.60 eV, which makes the least direct gap 2.28 eV, as in HSE06. That is also its band gap, to within 0.02 eV.", "The transition across r²SCAN+rVV10's least direct gap is weak: its Kane energy 2|p|²/m is 0.03 eV, as a mean over polarisations. No transition at that point up to 3.0 eV higher has a mean Kane energy of 1 eV.", "Some polarisation reaches 1 per μm at 2.28 eV, and at 2.77 eV all of them do, a spread of 0.49 eV. The first polarisation lies along b and the last nearly perpendicular to the bc plane, 90° apart.", "Up to 9 eV, the mean ε₂, smoothed by 0.1 eV, has 5 peaks, of which the lowest in energy and the most prominent are 3.6 at 2.7 eV, 2.1 at 3.5 eV, 1.7 at 5.1 eV and 0.56 at 6.3 eV.", "The mean index rises by 0.5134 from 656 to 486 nm, for an Abbe number of 2.3, which doesn't count, since the crystal absorbs at or near those wavelengths.", "The mean indices, the absorption, its onsets and the efficiency are from n and k averaged over the three principal polarisations, whose permittivities are the eigenvalues of the complex tensor. The electronic permittivity is the mean of those eigenvalues in the static limit, and so needn't be the mean index squared.", "Sunlight (AM1.5G) offers 9.4 mA/cm² above the band gap of 2.27 eV, of which a film 500 nm thick on a mirror, with no reflection at its front, absorbs 9.1. With only the radiative loss of a perfect absorber with that gap, a film's efficiency would be 16.6%. That is as uncertain as the absorption near the edge.", "The shift exceeds the gap that it corrects, so the strength of the absorption near the edge is uncertain. Where that absorption is strong, the index is uncertain too, even at long wavelengths. In a magnet one shift for all transitions is crude, and those within an ion's own shell, which colour many such crystals, are missing.", "The remaining notes are on the crystal's structure and ground state.", "The crystal's relaxation moved far from the starting structure."]}, "run_times": {"this_property": ["HSE06 single point with band energies (20 atoms, 18 k-points, bands at 10 k-points, spin-polarised): 44 s on 16 vCPUs (AMD EPYC).", "r²SCAN+rVV10 single point with independent-particle optics (20 atoms, 80 k-points, 40-point k-mesh for the optics, 188 bands, k·p interpolation between the k-points, spin-polarised): 37 s on 16 vCPUs (AMD EPYC).", "r²SCAN+rVV10 single point with independent-particle optics (20 atoms, 80 k-points, 1 k-point for the optics, 30 empty bands, spin-polarised): 92 s on 16 vCPUs (Intel Xeon).", "Together these used 46 vCPU-minutes."]}}